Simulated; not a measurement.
{"formula": "Ba8IrF2", "space_group": "C2/m", "property": "Bader charges", "method": {"name": "r²SCAN+rVV10, with Bader's analysis of the density", "program": "our DFT code", "known_error": "In our tests on over 100 crystals, our DFT code's and VASP's mean charges of an element differed by 0.01 e in the median, and by about 0.3 e at most, in perchlorates, where our DFT code's match a calculation with all the electrons."}, "notes": ["Sites are numbered by element in the order of the structure's list, and are given only where an element's atoms differ by 0.05 e or more.", "A Bader charge is not an oxidation state: in a salt it's usually smaller, and in an alloy it also counts how the atoms share the space.", "Our own script averages the atoms' charges, and gives any maximum of the density on a bond between two like atoms of a non-metal or metalloid to those atoms.", "The values leave out spin–orbit coupling.", "The remaining notes are on the crystal's structure and ground state.", "r²SCAN+rVV10 can give a metal moments that are too large, or that the real one lacks, and can choose the wrong order."], "caution": "Some of these results are doubtful; see the notes after them.", "values": {"mean_charges_e": null}, "structure": {"cell": {"a": 15.262, "b": 9.471, "c": 7.358, "beta": 91.4}, "sites": [["Ba", "4i", 0.1525, 0, 0.279], ["Ba", "4i", 0.3452, 0, 0.7202], ["Ba", "8j", 0.0953, 0.2179, 0.7792], ["Ir", "2a", 0, 0, 0], ["F", "4i", 0.1815, 0, 0.644]], "relaxed_in": "r²SCAN+rVV10", "starting_structure": "a calculated one from the Alexandria database"}, "ground_state": {"method": "r²SCAN+rVV10", "program": "our DFT code", "energy_above_hull_meV_per_atom": 54, "magnetic_order": "ferromagnetic", "kind_of_order_is_decided_in_this_method": false}, "notes_on_the_results": {"notes": ["A run for this analysis departs from the ground state's: a moment differs by 0.70 μB. So one of the two isn't converged, or they are in different states. For that reason its figures, which follow, don't count as the crystal's values.", "Bader charges, in e, as each element's mean: Ba +0.51, Ir −2.22 and F −0.91.", "Where an element's atoms differ, their charges by site are: Ba1 +0.65, Ba2 +0.07 and Ba3 +0.65.", "The atoms' regions have mean volumes, in Å³, of: Ba 56.4, Ir 47.0 and F 16.5."]}, "run_times": {"this_property": ["Our DFT code, r²SCAN+rVV10 single point with Bader charges (11 atoms, 192 k-points, spin-polarised): 13 min on 16 vCPUs (AMD EPYC)."]}}